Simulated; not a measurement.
{"formula": "K4AgPu3O12", "space_group": "Im-3m", "property": "a calculation that gave no result", "of": {"calculation": "harmonic phonons", "settings": {"functional": "r2SCAN", "listed": true}}, "method": {"name": "harmonic phonons, for the crystal as relaxed in r²SCAN", "program": "dft"}, "notes": ["The remaining notes are on the crystal's structure and ground state.", "A partly filled 5f shell has several states in r²SCAN, and a calculation can end in one that is up to 0.1 eV per atom above the lowest, with another gap and another ranking of the magnetic orders.", "r²SCAN puts the filled 5f levels of plutonium too high and the empty ones too low, so the real gap may be much wider than r²SCAN's, as it was by 1.5 to 2 eV in our tests of three dioxides.", "r²SCAN can choose the wrong magnetic order, or give one to a crystal that really has none."], "caution": "The crystal's structure or ground state is in some doubt; see the notes after the results.", "structure": {"cell": {"a": 8.538}, "sites": [["K", "8c", 0.25, 0.25, 0.25], ["Ag", "2a", 0, 0, 0], ["Pu", "6b", 0, 0.5, 0.5], ["O", "12d", 0.25, 0, 0.5], ["O", "12e", 0.2817, 0, 0]], "relaxed_in": "r²SCAN", "starting_structure": "a calculated one from the Alexandria database"}, "ground_state": {"method": "r²SCAN", "program": "dft", "energy_above_hull_meV_per_atom": 0, "magnetic_order": "antiferromagnetic", "kind_of_order_is_decided_in_this_method": false}, "notes_on_the_results": {"notes": ["It was stopped before it finished.", "The remaining notes are on the crystal's structure and ground state.", "The ground state's moments on plutonium are the spins alone, without the orbital moments that spin–orbit coupling brings. The real moments on plutonium, and their order, may be quite different, or they may vanish.", "The magnetic order is undecided, since the lowest states are too close to rank with confidence.", "The gap depends on the order: in r²SCAN and on the same k-points, another state, with a net moment of 1.0 μB per formula unit, has a gap that is 0.23 eV wider.", "In its magnetic order, a distortion shifts atoms by up to 0.07 Å, which is averaged out in the structure that is given.", "The ground state's band edges weren't searched for again with spin–orbit coupling, so its gap with that may be too wide."]}, "run_times": {"this_calculation": ["r²SCAN single point (40 atoms, 108 k-points, spin-polarised): 3.1 min on 16 vCPUs (Intel Xeon).", "r²SCAN single point (40 atoms, 108 k-points, spin-polarised): 91 min on 32 vCPUs (Intel Xeon).", "r²SCAN single point, with its SCF unconverged, 107 runs (spin-polarised): from 12 min (40 atoms, 108 k-points) to 1.7 h (80 atoms, 54 k-points) on 16 vCPUs, summing to 99 h.", "PBEsol+U single point, 2 runs (40 atoms, 18 k-points, spin-polarised): 59 s to 3.1 min each on 4 vCPUs.", "PBEsol+U single point (40 atoms, 75 k-points, spin-polarised): 1.7 min on 16 vCPUs (Intel Xeon).", "PBEsol+U search for the lowest filling of the orbitals (40 atoms, 4 k-points, spin-polarised, light settings): 3.9 min on 4 vCPUs (Intel Xeon).", "PBEsol+U relaxation (40 atoms, 18 k-points, spin-polarised, 6 steps): 3.0 min on 16 vCPUs (Intel Xeon).", "Together these used 1642 vCPU-hours."]}}